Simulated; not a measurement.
{"formula": "Sc4GeS2", "space_group": "Cmcm", "property": "dilute substitutional solute", "of": {"solute": "B", "on_the_site_of": "S"}, "method": {"name": "r²SCAN supercell, relaxed in a fixed cell and corrected for its strain", "program": "dft", "known_error": "In pure non-magnetic metals, plain r²SCAN missed 22 measured heats of solution by 0.13 eV on average and up to 0.5, 32 changes of volume by 0.6 Å³ and up to 3.8, with transition metals' the worst, and 18 bindings with a vacancy by 0.07 eV and up to 0.2, and all three heats at saturation were 0.3 to 0.7 eV too high; no compound was checked."}, "notes": ["One atom of B took the place of one of S in a supercell of 70 atoms that repeats every 11.1 Å, and the atoms were relaxed in the fixed cell."], "values": {"replaces": "S", "heat_of_solution_from_its_element_eV": -1.09, "chemical_potential_of_the_replaced_atom_for_that_heat_from_its_element_eV": -4.25, "heat_of_solution_at_saturation_eV": 0.88, "change_of_volume_Å3_per_solute_atom": -4.0}, "structure": {"cell": {"a": 3.733, "b": 11.962, "c": 12.177}, "sites": [["Sc", "4a", 0, 0, 0], ["Sc", "4c", 0, 0.4458, 0.25], ["Sc", "8f", 0, 0.2715, 0.6231], ["Ge", "4c", 0, 0.1085, 0.25], ["S", "8f", 0, 0.3647, 0.0605]], "relaxed_in": "r²SCAN", "starting_structure": "a calculated one from the Alexandria database"}, "ground_state": {"method": "r²SCAN", "program": "dft", "energy_above_hull_meV_per_atom": 27, "magnetic_order": "none"}, "notes_on_the_results": {"notes": ["Its heat of solution on S is −1.09 eV, counted from α-rhombohedral B (space group R-3m), so dissolving it gives off heat. By these energies the host lies above a mixture of other phases, and so can't grow in equilibrium. The conditions that those would set stand in for its growth, with a chemical potential, counted from the element at 0 K, of −4.25 eV for S. At saturation the heat on S is 0.88 eV, with chemical potentials, counted from the elements at 0 K, of −1.97 eV for B and −4.25 eV for S, in equilibrium with solid ScS (structure by analogy) and solid Sc₆BS₅ (structure by analogy). That heat depends on how stable solid ScS and solid Sc₆BS₅ really are, for which only a predicted structure was used. The higher the heat at saturation, the less dissolves there. The other elements' sites weren't calculated, and may be cheaper. The host lies 27 meV per atom above its competing phases of other formulas, and is taken as level with them for the chemical potentials, which is a convention: setting them by the host and some of those phases could move a heat by many times that much.", "Relaxing moves the nearest atoms: 6 Sc by 0.16 Å inwards on average. The B ends 0.03 Å off the site, and as nearest neighbours has 6 Sc at 2.36 to 2.42 Å. By the cell's stress and the host's bulk modulus, each atom of B would shrink the crystal by 4.0 Å³, or 21% of a mean atom's volume. The solute is set against the supercell relaxed without it, which lies 0.02 eV under the undistorted crystal. The B itself has next to no moment. The cell has a net moment of 0.49 μB. The heat is that of this magnetic state, though a real metal may screen such moments, and the functional may overstate them.", "No site between the atoms was calculated. The cell was relaxed again after the B had been pushed 0.3 Å off its place, so that no symmetry could hold it. That gained no more than 0.02 eV. A lower form may still have been missed. Zero-point motion and the entropy of vibrations are left out."]}, "run_times": {"this_property": ["Choice of a supercell: 2 s on 16 vCPUs (AMD EPYC).", "r²SCAN single point (14 atoms, 640 k-points): 31 s on 4 vCPUs (AMD EPYC 9R45).", "r²SCAN single point, 5 runs: from 13 s (14 atoms, 640 k-points) to 24 min (70 atoms, 128 k-points, spin-polarised) on 16 vCPUs, summing to 29 min.", "r²SCAN relaxation in a fixed cell, 4 runs (70 atoms, 16 k-points): from 87 s (4 steps) to 4.4 min (spin-polarised, 5 steps) on 16 vCPUs, summing to 11 min.", "Together these used 11 vCPU-hours.", "Its runs, timed or not, include those on the perfect crystal, but not any shared ones behind its elements' energies and its competing phases."]}}